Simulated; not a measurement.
{"formula": "Cu2ZnGeS4", "space_group": "I-42m", "property": "relaxed structure and formation energy", "method": {"name": "r²SCAN", "program": "dft", "known_error": "On compounds other than oxides and halides in our tests, it missed measured formation enthalpies by 0.06 eV per atom and volumes by 1.6% on average. Its competing phases and elements may have used one too. Put on one zero, their energies agreed within 0.13 meV per atom in nine of ten, but about one magnetic run in fifty ended in another state."}, "notes": ["A learned potential took the relaxation's first steps, and DFT finished it. No distortion of lower symmetry was looked for, except any that an order of spins or orbitals brings, so the crystal may be unstable against one.", "The hull is built from a list of measured and predicted phases of these elements, in the same method. Most of those were relaxed by a learned potential and then loosely by DFT, which in a few left the potential's cell as it was.", "In our tests the cohesive energies of 22 transition metals missed by 0.4 eV per atom on average, and a compound carries its elements' errors in proportion.", "The formation energy is relative to fcc Cu, hcp Zn, diamond Ge and orthorhombic S₈.", "r²SCAN puts Cu's and Ag's filled d levels too high, so such a compound's gap is typically 0.6 to 1.1 eV too narrow, and can close."], "values": {"formation_energy_eV_per_atom": -0.561, "energy_above_hull_meV_per_atom": 0, "cohesive_energy_eV_per_atom": 3.68, "band_gap_eV": 0.78, "gap_is_direct": true, "least_direct_gap_eV": 0.78, "density_g_per_cm3": 4.41, "volume_Å3_per_atom": 18.52, "magnetic_order": "none", "dimensions_of_bonding": 3, "is_polar": false, "nearest_neighbours_Å": {"Ge–S": 2.26, "Cu–S": 2.28, "Zn–S": 2.35}, "neighbours": {"Cu": "4 S at 2.28 Å [CuS₄ tetrahedron]", "Zn": "4 S at 2.35 Å [ZnS₄ tetrahedron]", "Ge": "4 S at 2.26 Å [GeS₄ tetrahedron]", "S": "1 Ge at 2.26 Å, 2 Cu at 2.28 Å and 1 Zn at 2.35 Å"}, "shortest_distances_of_other_pairs_Å": {"Cu–Cu": 3.73, "Zn–Ge": 3.73, "Cu–Zn": 3.75, "Cu–Ge": 3.75}, "lowest_mixture_of_other_formulas": [{"formula": "Cu5Ge2S7", "space_group": "C2", "share_of_atoms": 0.7, "formation_energy_eV_per_atom": -0.427, "structure_is_by_analogy": true}, {"formula": "ZnS", "space_group": "F-43m", "share_of_atoms": 0.25, "formation_energy_eV_per_atom": -0.982, "structure_is_from": "the Materials Project"}, {"formula": "GeS2", "space_group": "P2_1/c", "share_of_atoms": 0.037, "formation_energy_eV_per_atom": -0.402, "structure_is_from": "the Materials Project"}, {"formula": "Ge", "share_of_atoms": 0.013}], "energy_above_that_mixture_meV_per_atom": -1}, "measured": ["Measured: band gap 2.25 eV (stannite, 300 K, direct).", "Measured: density 4.354 g/cm³ (stannite, 300 K, X-ray)."], "structure": {"cell": {"a": 5.28, "c": 10.627}, "sites": [["Cu", "4d", 0, 0.5, 0.25], ["Zn", "2a", 0, 0, 0], ["Ge", "2b", 0, 0, 0.5], ["S", "8i", 0.2422, 0.2422, 0.3731]], "relaxed_in": "r²SCAN", "before_relaxation": {"source": "a calculated one from the Materials Project", "space_group": "I-42m", "cell": {"a": 5.269, "c": 10.592}, "sites": [["Cu", "4d", 0, 0.5, 0.25], ["Zn", "2a", 0, 0, 0], ["Ge", "2b", 0, 0, 0.5], ["S", "8i", 0.2428, 0.2428, 0.3726]]}}, "notes_on_the_results": {"notes": ["Through its 4 S, Cu shares corners with 4 Cu (Cu–S–Cu 110°), 4 Zn and 4 Ge. Through its 4 S, Zn shares corners with 8 Cu and 4 Ge. Through its 4 S, Ge shares corners with 8 Cu and 4 Zn.", "Another structure of this formula, one from our own calculations in space group I-4, lies 5 meV per atom below the crystal, which counts as a tie, and has nearly the same volume.", "The relaxed crystal is itself among the listed phases, one from the Materials Project, and the Materials Project or the COD lists a sample in its space group.", "No moments survive from a start with parallel spins.", "The band gap is direct, at Γ."]}, "run_times": {"relaxation_and_ground_state": ["r²SCAN single point, 3 runs (8 atoms): from 7 s (245 k-points) to 20 s (75 k-points, spin-polarised) on 4 vCPUs (Intel Xeon), summing to 35 s.", "r²SCAN relaxation (8 atoms, 147 k-points, 4 steps): 9 s on 4 vCPUs (Intel Xeon 6975P-C).", "r²SCAN single point with band energies, 2 runs (8 atoms, 147 k-points): 4 s (bands at 3 k-points) and 18 s (bands at 90 k-points) on 4 vCPUs (Intel Xeon 6975P-C).", "Together these used 4.4 vCPU-minutes."]}}